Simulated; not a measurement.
{"series": "A molecule breaks one of a surface atom's bonds (the etchant: Cl₂; the proton's relay: none; the surface: α-quartz SiO₂(0001) with 9.7 geminal silanols per nm²; the site: 1; the bond: to *O (a back bond); the atom's bonds to the solid: 2)", "what_changes": "the atom's end groups", "about": "These values are gathered from the members' own records, and the series may have further members that aren't given here. A pair of members is compared in the methods that have both. The methods disagree on it if two put it in opposite orders, each by more than any stated margin, and it's otherwise too close to tell if one is within that margin. Signs are counted likewise. A percentage is null where the mean size is within the margin. Agreement between methods doesn't show that they're right.", "quantities": [{"quantity": "the barrier from the lowest earlier minimum on the surface to the saddle, in eV", "methods_and_checks": ["Plane-wave PAW DFT on slabs in VASP 6.6.1, with no zero-point terms. A learned potential proposed the structures, r²SCAN+rVV10 converged them, and any other method is a single point on those. Where 17 saddles from the same search were set against experiments, mostly for small molecules on silicon and metals, r²SCAN+rVV10's energy from the gas was off by 0.38 eV on average (70% of their mean size), and too low in 16. Against seven measured activation energies of eliminations from silanes, halodisilanes and germanes in the gas, r²SCAN+rVV10 with zero-point terms was off by 0.18 eV on average (8%), and missed our mark on the changes between like reactions (0.28 eV off, or about 100% of their mean size). On those molecules ωB97M-V (7%) and CCSD(T) (5%) met our marks. The highest step of one atom's removal didn't predict the measured activation energies of eight whole etches of Si and SiO₂, and missed our mark. Three of those, all by halogens or their atoms, had a stage for which no path to a stable product was found, and the other five were off by 0.8 eV on average (about 80%). These checks, and any counts of repeated searches, are from calculations in our DFT code, another code. The quickest 26 of 28 steps that were searched afresh in both codes had the same sort of outcome, though in one a search found only a part of the path. Their r²SCAN+rVV10 barriers and other energies differed by a mean 0.018 eV (under 2%), and by at most 0.05 eV but for two reaction energies (0.13 and 0.28 eV), whose searches probably found different products. The other 2 weren't compared. RPBE has no dispersion term, so can put a state that dispersion binds, as it does a large adsorbed molecule, far too high. The methods' agreement is therefore also counted without it. A value “on a cluster” is a hybrid's on the slab, corrected to the named method on a cluster that is cut from it, and so isn't independent of that hybrid's."], "members": [{"member": "Cl₂", "note": "Its own record lists a doubt.", "r²SCAN+rVV10": 2.63, "CCSD(T) on a cluster": 3.26, "HSE06-D3(BJ)": 2.89, "rev-vdW-DF2": 2.43, "RPBE": 2.81, "ωB97M-V on a cluster": 3.22}, {"member": "F₂", "note": "Its own record lists a doubt. In its product one of the etchant's halogens bridges two atoms.", "r²SCAN+rVV10": 2.76, "CCSD(T) on a cluster": 3.41, "HSE06-D3(BJ)": 3.03, "rev-vdW-DF2": 2.57, "RPBE": 2.96, "ωB97M-V on a cluster": 3.37}], "agreement": {"margin": 0.03, "all methods but CCSD(T) on a cluster and RPBE and ωB97M-V on a cluster": {"on_each_member's_sign": {"agree": 2, "disagree": 0}, "on_each_pair's_order": {"agree": 1, "disagree": 0}}, "all methods": {"on_each_member's_sign": {"agree": 2, "disagree": 0}, "on_each_pair's_order": {"agree": 1, "disagree": 0}}, "HSE06-D3(BJ) against r²SCAN+rVV10": {"on_each_member's_sign": {"agree": 2, "disagree": 0}, "on_each_pair's_order": {"agree": 1, "disagree": 0}, "mean_difference": 0.265, "mean_absolute_difference_as_percent_of_the_mean_size": 9.8, "mean_absolute_difference_in_changes_between_members_as_percent_of_their_mean_size": 7.7}, "rev-vdW-DF2 against r²SCAN+rVV10": {"on_each_member's_sign": {"agree": 2, "disagree": 0}, "on_each_pair's_order": {"agree": 1, "disagree": 0}, "mean_difference": -0.195, "mean_absolute_difference_as_percent_of_the_mean_size": 7.2, "mean_absolute_difference_in_changes_between_members_as_percent_of_their_mean_size": 7.7}, "CCSD(T) on a cluster against r²SCAN+rVV10": {"on_each_member's_sign": {"agree": 2, "disagree": 0}, "on_each_pair's_order": {"agree": 1, "disagree": 0}, "mean_difference": 0.64, "mean_absolute_difference_as_percent_of_the_mean_size": 23.7, "mean_absolute_difference_in_changes_between_members_as_percent_of_their_mean_size": 15.4}, "RPBE against r²SCAN+rVV10": {"on_each_member's_sign": {"agree": 2, "disagree": 0}, "on_each_pair's_order": {"agree": 1, "disagree": 0}, "mean_difference": 0.19, "mean_absolute_difference_as_percent_of_the_mean_size": 7.1, "mean_absolute_difference_in_changes_between_members_as_percent_of_their_mean_size": 15.4}, "ωB97M-V on a cluster against r²SCAN+rVV10": {"on_each_member's_sign": {"agree": 2, "disagree": 0}, "on_each_pair's_order": {"agree": 1, "disagree": 0}, "mean_difference": 0.6, "mean_absolute_difference_as_percent_of_the_mean_size": 22.3, "mean_absolute_difference_in_changes_between_members_as_percent_of_their_mean_size": 15.4}}}, {"quantity": "the largest rise on the whole way from the reactants to the products, any desorption included, in eV", "methods_and_checks": ["Plane-wave PAW DFT on slabs in VASP 6.6.1, with no zero-point terms. A learned potential proposed the structures, r²SCAN+rVV10 converged them, and any other method is a single point on those. Where 17 saddles from the same search were set against experiments, mostly for small molecules on silicon and metals, r²SCAN+rVV10's energy from the gas was off by 0.38 eV on average (70% of their mean size), and too low in 16. Against seven measured activation energies of eliminations from silanes, halodisilanes and germanes in the gas, r²SCAN+rVV10 with zero-point terms was off by 0.18 eV on average (8%), and missed our mark on the changes between like reactions (0.28 eV off, or about 100% of their mean size). On those molecules ωB97M-V (7%) and CCSD(T) (5%) met our marks. The highest step of one atom's removal didn't predict the measured activation energies of eight whole etches of Si and SiO₂, and missed our mark. Three of those, all by halogens or their atoms, had a stage for which no path to a stable product was found, and the other five were off by 0.8 eV on average (about 80%). These checks, and any counts of repeated searches, are from calculations in our DFT code, another code. The quickest 26 of 28 steps that were searched afresh in both codes had the same sort of outcome, though in one a search found only a part of the path. Their r²SCAN+rVV10 barriers and other energies differed by a mean 0.018 eV (under 2%), and by at most 0.05 eV but for two reaction energies (0.13 and 0.28 eV), whose searches probably found different products. The other 2 weren't compared. RPBE has no dispersion term, so can put a state that dispersion binds, as it does a large adsorbed molecule, far too high. The methods' agreement is therefore also counted without it. A value “on a cluster” is a hybrid's on the slab, corrected to the named method on a cluster that is cut from it, and so isn't independent of that hybrid's."], "members": [{"member": "Cl₂", "note": "Its own record lists a doubt.", "r²SCAN+rVV10": 2.63, "CCSD(T) on a cluster": 3.26, "HSE06-D3(BJ)": 2.89, "rev-vdW-DF2": 2.43, "RPBE": 2.98, "ωB97M-V on a cluster": 3.22}, {"member": "F₂", "note": "Its own record lists a doubt. In its product one of the etchant's halogens bridges two atoms.", "r²SCAN+rVV10": 2.76, "CCSD(T) on a cluster": 3.41, "HSE06-D3(BJ)": 3.03, "rev-vdW-DF2": 2.57, "RPBE": 3.01, "ωB97M-V on a cluster": 3.37}], "agreement": {"margin": 0.03, "all methods but CCSD(T) on a cluster and RPBE and ωB97M-V on a cluster": {"on_each_member's_sign": {"agree": 2, "disagree": 0}, "on_each_pair's_order": {"agree": 1, "disagree": 0}}, "all methods": {"on_each_member's_sign": {"agree": 2, "disagree": 0}, "on_each_pair's_order": {"agree": 0, "disagree": 0, "too_close_to_tell": 1}}, "HSE06-D3(BJ) against r²SCAN+rVV10": {"on_each_member's_sign": {"agree": 2, "disagree": 0}, "on_each_pair's_order": {"agree": 1, "disagree": 0}, "mean_difference": 0.265, "mean_absolute_difference_as_percent_of_the_mean_size": 9.8, "mean_absolute_difference_in_changes_between_members_as_percent_of_their_mean_size": 7.7}, "rev-vdW-DF2 against r²SCAN+rVV10": {"on_each_member's_sign": {"agree": 2, "disagree": 0}, "on_each_pair's_order": {"agree": 1, "disagree": 0}, "mean_difference": -0.195, "mean_absolute_difference_as_percent_of_the_mean_size": 7.2, "mean_absolute_difference_in_changes_between_members_as_percent_of_their_mean_size": 7.7}, "CCSD(T) on a cluster against r²SCAN+rVV10": {"on_each_member's_sign": {"agree": 2, "disagree": 0}, "on_each_pair's_order": {"agree": 1, "disagree": 0}, "mean_difference": 0.64, "mean_absolute_difference_as_percent_of_the_mean_size": 23.7, "mean_absolute_difference_in_changes_between_members_as_percent_of_their_mean_size": 15.4}, "RPBE against r²SCAN+rVV10": {"on_each_member's_sign": {"agree": 2, "disagree": 0}, "on_each_pair's_order": {"agree": 0, "disagree": 0, "too_close_to_tell": 1}, "mean_difference": 0.3, "mean_absolute_difference_as_percent_of_the_mean_size": 11.1, "mean_absolute_difference_in_changes_between_members_as_percent_of_their_mean_size": 76.9}, "ωB97M-V on a cluster against r²SCAN+rVV10": {"on_each_member's_sign": {"agree": 2, "disagree": 0}, "on_each_pair's_order": {"agree": 1, "disagree": 0}, "mean_difference": 0.6, "mean_absolute_difference_as_percent_of_the_mean_size": 22.3, "mean_absolute_difference_in_changes_between_members_as_percent_of_their_mean_size": 15.4}}}, {"quantity": "the saddle's energy from the gas, in eV", "methods_and_checks": ["Plane-wave PAW DFT on slabs in VASP 6.6.1, with no zero-point terms. A learned potential proposed the structures, r²SCAN+rVV10 converged them, and any other method is a single point on those. Where 17 saddles from the same search were set against experiments, mostly for small molecules on silicon and metals, r²SCAN+rVV10's energy from the gas was off by 0.38 eV on average (70% of their mean size), and too low in 16. Against seven measured activation energies of eliminations from silanes, halodisilanes and germanes in the gas, r²SCAN+rVV10 with zero-point terms was off by 0.18 eV on average (8%), and missed our mark on the changes between like reactions (0.28 eV off, or about 100% of their mean size). On those molecules ωB97M-V (7%) and CCSD(T) (5%) met our marks. The highest step of one atom's removal didn't predict the measured activation energies of eight whole etches of Si and SiO₂, and missed our mark. Three of those, all by halogens or their atoms, had a stage for which no path to a stable product was found, and the other five were off by 0.8 eV on average (about 80%). These checks, and any counts of repeated searches, are from calculations in our DFT code, another code. The quickest 26 of 28 steps that were searched afresh in both codes had the same sort of outcome, though in one a search found only a part of the path. Their r²SCAN+rVV10 barriers and other energies differed by a mean 0.018 eV (under 2%), and by at most 0.05 eV but for two reaction energies (0.13 and 0.28 eV), whose searches probably found different products. The other 2 weren't compared. RPBE has no dispersion term, so can put a state that dispersion binds, as it does a large adsorbed molecule, far too high. The methods' agreement is therefore also counted without it. A value “on a cluster” is a hybrid's on the slab, corrected to the named method on a cluster that is cut from it, and so isn't independent of that hybrid's."], "members": [{"member": "Cl₂", "note": "Its own record lists a doubt.", "r²SCAN+rVV10": 2.32, "CCSD(T) on a cluster": 3.02, "HSE06-D3(BJ)": 2.63, "rev-vdW-DF2": 2.17, "RPBE": 2.98, "ωB97M-V on a cluster": 2.96}, {"member": "F₂", "note": "Its own record lists a doubt. In its product one of the etchant's halogens bridges two atoms.", "r²SCAN+rVV10": 2.39, "CCSD(T) on a cluster": 3.09, "HSE06-D3(BJ)": 2.71, "rev-vdW-DF2": 2.25, "RPBE": 3.01, "ωB97M-V on a cluster": 3.05}], "agreement": {"margin": 0.03, "all methods but CCSD(T) on a cluster and RPBE and ωB97M-V on a cluster": {"on_each_member's_sign": {"agree": 2, "disagree": 0}, "on_each_pair's_order": {"agree": 1, "disagree": 0}}, "all methods": {"on_each_member's_sign": {"agree": 2, "disagree": 0}, "on_each_pair's_order": {"agree": 0, "disagree": 0, "too_close_to_tell": 1}}, "HSE06-D3(BJ) against r²SCAN+rVV10": {"on_each_member's_sign": {"agree": 2, "disagree": 0}, "on_each_pair's_order": {"agree": 1, "disagree": 0}, "mean_difference": 0.315, "mean_absolute_difference_as_percent_of_the_mean_size": 13.4, "mean_absolute_difference_in_changes_between_members_as_percent_of_their_mean_size": 14.3}, "rev-vdW-DF2 against r²SCAN+rVV10": {"on_each_member's_sign": {"agree": 2, "disagree": 0}, "on_each_pair's_order": {"agree": 1, "disagree": 0}, "mean_difference": -0.145, "mean_absolute_difference_as_percent_of_the_mean_size": 6.2, "mean_absolute_difference_in_changes_between_members_as_percent_of_their_mean_size": 14.3}, "CCSD(T) on a cluster against r²SCAN+rVV10": {"on_each_member's_sign": {"agree": 2, "disagree": 0}, "on_each_pair's_order": {"agree": 1, "disagree": 0}, "mean_difference": 0.7, "mean_absolute_difference_as_percent_of_the_mean_size": 29.7, "mean_absolute_difference_in_changes_between_members_as_percent_of_their_mean_size": 0.0}, "RPBE against r²SCAN+rVV10": {"on_each_member's_sign": {"agree": 2, "disagree": 0}, "on_each_pair's_order": {"agree": 0, "disagree": 0, "too_close_to_tell": 1}, "mean_difference": 0.64, "mean_absolute_difference_as_percent_of_the_mean_size": 27.2, "mean_absolute_difference_in_changes_between_members_as_percent_of_their_mean_size": 57.1}, "ωB97M-V on a cluster against r²SCAN+rVV10": {"on_each_member's_sign": {"agree": 2, "disagree": 0}, "on_each_pair's_order": {"agree": 1, "disagree": 0}, "mean_difference": 0.65, "mean_absolute_difference_as_percent_of_the_mean_size": 27.6, "mean_absolute_difference_in_changes_between_members_as_percent_of_their_mean_size": 28.6}}}, {"quantity": "the adsorption energy, in eV", "methods_and_checks": ["Plane-wave PAW DFT on slabs in VASP 6.6.1, with no zero-point terms. A learned potential proposed the structures, r²SCAN+rVV10 converged them, and any other method is a single point on those. Where 17 saddles from the same search were set against experiments, mostly for small molecules on silicon and metals, r²SCAN+rVV10's energy from the gas was off by 0.38 eV on average (70% of their mean size), and too low in 16. Against seven measured activation energies of eliminations from silanes, halodisilanes and germanes in the gas, r²SCAN+rVV10 with zero-point terms was off by 0.18 eV on average (8%), and missed our mark on the changes between like reactions (0.28 eV off, or about 100% of their mean size). On those molecules ωB97M-V (7%) and CCSD(T) (5%) met our marks. The highest step of one atom's removal didn't predict the measured activation energies of eight whole etches of Si and SiO₂, and missed our mark. Three of those, all by halogens or their atoms, had a stage for which no path to a stable product was found, and the other five were off by 0.8 eV on average (about 80%). These checks, and any counts of repeated searches, are from calculations in our DFT code, another code. The quickest 26 of 28 steps that were searched afresh in both codes had the same sort of outcome, though in one a search found only a part of the path. Their r²SCAN+rVV10 barriers and other energies differed by a mean 0.018 eV (under 2%), and by at most 0.05 eV but for two reaction energies (0.13 and 0.28 eV), whose searches probably found different products. The other 2 weren't compared. RPBE has no dispersion term, so can put a state that dispersion binds, as it does a large adsorbed molecule, far too high. The methods' agreement is therefore also counted without it. A value “on a cluster” is a hybrid's on the slab, corrected to the named method on a cluster that is cut from it, and so isn't independent of that hybrid's."], "members": [{"member": "Cl₂", "note": "Its own record lists a doubt.", "r²SCAN+rVV10": -0.31, "CCSD(T) on a cluster": -0.24, "HSE06-D3(BJ)": -0.26, "rev-vdW-DF2": -0.26, "RPBE": 0.17, "ωB97M-V on a cluster": -0.26}, {"member": "F₂", "note": "Its own record lists a doubt. In its product one of the etchant's halogens bridges two atoms.", "r²SCAN+rVV10": -0.37, "CCSD(T) on a cluster": -0.32, "HSE06-D3(BJ)": -0.33, "rev-vdW-DF2": -0.32, "RPBE": 0.06, "ωB97M-V on a cluster": -0.32}], "agreement": {"margin": 0.03, "all methods but CCSD(T) on a cluster and RPBE and ωB97M-V on a cluster": {"on_each_member's_sign": {"agree": 2, "disagree": 0}, "on_each_pair's_order": {"agree": 1, "disagree": 0}}, "all methods": {"on_each_member's_sign": {"agree": 0, "disagree": 2}, "on_each_pair's_order": {"agree": 1, "disagree": 0}}, "HSE06-D3(BJ) against r²SCAN+rVV10": {"on_each_member's_sign": {"agree": 2, "disagree": 0}, "on_each_pair's_order": {"agree": 1, "disagree": 0}, "mean_difference": 0.045, "mean_absolute_difference_as_percent_of_the_mean_size": 13.2, "mean_absolute_difference_in_changes_between_members_as_percent_of_their_mean_size": 16.7}, "rev-vdW-DF2 against r²SCAN+rVV10": {"on_each_member's_sign": {"agree": 2, "disagree": 0}, "on_each_pair's_order": {"agree": 1, "disagree": 0}, "mean_difference": 0.05, "mean_absolute_difference_as_percent_of_the_mean_size": 14.7, "mean_absolute_difference_in_changes_between_members_as_percent_of_their_mean_size": 0.0}, "CCSD(T) on a cluster against r²SCAN+rVV10": {"on_each_member's_sign": {"agree": 2, "disagree": 0}, "on_each_pair's_order": {"agree": 1, "disagree": 0}, "mean_difference": 0.06, "mean_absolute_difference_as_percent_of_the_mean_size": 17.6, "mean_absolute_difference_in_changes_between_members_as_percent_of_their_mean_size": 33.3}, "RPBE against r²SCAN+rVV10": {"on_each_member's_sign": {"agree": 0, "disagree": 2}, "on_each_pair's_order": {"agree": 1, "disagree": 0}, "mean_difference": 0.455, "mean_absolute_difference_as_percent_of_the_mean_size": 133.8, "mean_absolute_difference_in_changes_between_members_as_percent_of_their_mean_size": 83.3}, "ωB97M-V on a cluster against r²SCAN+rVV10": {"on_each_member's_sign": {"agree": 2, "disagree": 0}, "on_each_pair's_order": {"agree": 1, "disagree": 0}, "mean_difference": 0.05, "mean_absolute_difference_as_percent_of_the_mean_size": 14.7, "mean_absolute_difference_in_changes_between_members_as_percent_of_their_mean_size": 0.0}}}, {"quantity": "the reaction energy, in eV", "methods_and_checks": ["Plane-wave PAW DFT on slabs in VASP 6.6.1, with no zero-point terms. A learned potential proposed the structures, r²SCAN+rVV10 converged them, and any other method is a single point on those. Where 17 saddles from the same search were set against experiments, mostly for small molecules on silicon and metals, r²SCAN+rVV10's energy from the gas was off by 0.38 eV on average (70% of their mean size), and too low in 16. Against seven measured activation energies of eliminations from silanes, halodisilanes and germanes in the gas, r²SCAN+rVV10 with zero-point terms was off by 0.18 eV on average (8%), and missed our mark on the changes between like reactions (0.28 eV off, or about 100% of their mean size). On those molecules ωB97M-V (7%) and CCSD(T) (5%) met our marks. The highest step of one atom's removal didn't predict the measured activation energies of eight whole etches of Si and SiO₂, and missed our mark. Three of those, all by halogens or their atoms, had a stage for which no path to a stable product was found, and the other five were off by 0.8 eV on average (about 80%). These checks, and any counts of repeated searches, are from calculations in our DFT code, another code. The quickest 26 of 28 steps that were searched afresh in both codes had the same sort of outcome, though in one a search found only a part of the path. Their r²SCAN+rVV10 barriers and other energies differed by a mean 0.018 eV (under 2%), and by at most 0.05 eV but for two reaction energies (0.13 and 0.28 eV), whose searches probably found different products. The other 2 weren't compared. RPBE has no dispersion term, so can put a state that dispersion binds, as it does a large adsorbed molecule, far too high. The methods' agreement is therefore also counted without it. A value “on a cluster” is a hybrid's on the slab, corrected to the named method on a cluster that is cut from it, and so isn't independent of that hybrid's."], "members": [{"member": "Cl₂", "note": "Its own record lists a doubt.", "r²SCAN+rVV10": 2.07, "CCSD(T) on a cluster": 2.47, "HSE06-D3(BJ)": 2.22, "rev-vdW-DF2": 2.01, "RPBE": 2.84, "ωB97M-V on a cluster": 2.33}, {"member": "F₂", "note": "Its own record lists a doubt. It's to the lowest product found. The path's own is +1.98 eV in r²SCAN+rVV10. ", "r²SCAN+rVV10": 1.76, "HSE06-D3(BJ)": 1.92, "rev-vdW-DF2": 1.86, "RPBE": 2.86}], "agreement": {"margin": 0.03, "all methods but CCSD(T) on a cluster and RPBE and ωB97M-V on a cluster": {"on_each_member's_sign": {"agree": 2, "disagree": 0}, "on_each_pair's_order": {"agree": 1, "disagree": 0}}, "all methods": {"on_each_member's_sign": {"agree": 2, "disagree": 0}, "on_each_pair's_order": {"agree": 0, "disagree": 0, "too_close_to_tell": 1}}, "HSE06-D3(BJ) against r²SCAN+rVV10": {"on_each_member's_sign": {"agree": 2, "disagree": 0}, "on_each_pair's_order": {"agree": 1, "disagree": 0}, "mean_difference": 0.155, "mean_absolute_difference_as_percent_of_the_mean_size": 8.1, "mean_absolute_difference_in_changes_between_members_as_percent_of_their_mean_size": 3.2}, "rev-vdW-DF2 against r²SCAN+rVV10": {"on_each_member's_sign": {"agree": 2, "disagree": 0}, "on_each_pair's_order": {"agree": 1, "disagree": 0}, "mean_difference": 0.02, "mean_absolute_difference_as_percent_of_the_mean_size": 4.2, "mean_absolute_difference_in_changes_between_members_as_percent_of_their_mean_size": 51.6}, "RPBE against r²SCAN+rVV10": {"on_each_member's_sign": {"agree": 2, "disagree": 0}, "on_each_pair's_order": {"agree": 0, "disagree": 0, "too_close_to_tell": 1}, "mean_difference": 0.935, "mean_absolute_difference_as_percent_of_the_mean_size": 48.8, "mean_absolute_difference_in_changes_between_members_as_percent_of_their_mean_size": 106.5}}}]}